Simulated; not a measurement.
{"formula": "LaNiO3", "space_group": "R-3c", "property": "core-level shift in X-ray photoemission", "of": {"line": "La 3d", "reference": "fcc lanthanum, in space group 225"}, "method": {"name": "r²SCAN without a U or spin–orbit coupling, with a core electron lifted to the Fermi level on one atom in a supercell of 40 atoms, and the valence electrons relaxed (ΔSCF). Our own script subtracts the reference crystal's result", "program": "VASP 6.6.1", "known_error": "We have set no line of La against a measurement, and it may miss by more than other elements' did. Our only tests on magnets were ten lines of Fe, Co, Ni, NiO, Co₃Sn₂S₂, CuBi₂O₄ and VN (to which r²SCAN gives moments), of which divalent Cu's lay 1.5 eV below the measured one, and the others from 0.7 below to 0.4 above, while in ionic oxides without moments most lines were about 1 eV too high."}, "notes": ["A real line of La is often split, since a hole can change the filling of the f shell or couple to it, and this gives only one energy for it. The shell needn't screen the hole here as it does in the reference, which can itself shift the line by 1 eV or more. In our tests, a second code's shift was 0.7 eV lower than VASP's for La in LaN, and 1.2 for Ce in CeO₂.", "A positive shift is a higher binding energy than the reference's. The initial-state part is from the level's depth in the ground state, and the screening part is positive where the hole is screened less well than in the reference. Satellites, vibrations and surfaces are left out.", "The level's depth is from the crystal's own cell, and the screening part from two runs of the supercell with the same settings, with the hole and without. There the hole's atom is a species of its own, and the others may have softer PAW files.", "The reference was calculated at its structure as relaxed in r²SCAN.", "The remaining notes are on the crystal's structure and ground state.", "r²SCAN+U can choose the wrong magnetic order, or give one to a crystal that really has none."], "caution": "Some of these results are doubtful; see the notes after them.", "structure": {"cell": {"a": 5.484, "c": 13.116}, "sites": [["La", "6a", 0, 0, 0.25], ["Ni", "6b", 0, 0, 0], ["O", "18e", 0.446, 0, 0.25]], "relaxed_in": "r²SCAN+U (U = 2.4 eV on Ni)", "starting_structure": "a measured one from the Crystallography Open Database"}, "values": {"binding_energy_shift_eV": null, "counted_from": "the Fermi level", "reference_counted_from": "the Fermi level"}, "ground_state": {"method": "r²SCAN+U", "program": "our DFT code", "energy_above_hull_meV_per_atom": 0, "magnetic_order": "ferromagnetic"}, "notes_on_the_results": {"notes": ["A magnetic oxide or halide that has no gap here may be a false metal, whose orbitals can rearrange throughout the supercell once the hole lowers the symmetry, and so make the hole too cheap. A check of that in a cell of 10 atoms gave no result, so these numbers aren't counted as this crystal's values.", "Only the shift is given, since we have no measured line of the reference to set a scale.", "These are the figures that aren't counted. La: 0.10 eV higher than in fcc lanthanum: −2.11 from the level's depth in the ground state, and +2.21 from the screening of the hole.", "The spins were started in the crystal's ferromagnetic order, but without its U. The reference, fcc lanthanum, is calculated with no moments allowed, so any shift includes what the moments themselves do. The hole changes its atom's valence moment from 0.0 to 1.0 μB. A real line then has satellites, and this is the energy of its best screened part.", "The remaining notes are on the crystal's structure and ground state.", "The Ni ions lie on a symmetry axis and, by a rough count from the net moment, may have their d level partly filled, and no run started from a Jahn–Teller distortion that alternates from ion to ion. So r²SCAN+U could have missed a gap that needs such a distortion, or an order of the orbitals or charges.", "The crystal comes out as a metal with its U, which suits insulators: a U favours moments, and an order of charges or orbitals that would open a gap can be missed."]}, "run_times": {"this_property": ["VASP, r²SCAN ground state with its core levels, 2 runs: 25 s (1 atom, 18×18×18 k-mesh) and 6.4 min (10 atoms, 9×9×9 k-mesh, spin-polarised) on 16 vCPUs (AMD EPYC).", "VASP, r²SCAN ΔSCF core-level binding energy from a ground state and a core-hole run, 2 runs: 32 min (27 atoms, 3×3×3 k-mesh) and 33 min (40 atoms, 54 k-points, spin-polarised) on 16 vCPUs (AMD EPYC).", "VASP, r²SCAN ΔSCF core-level binding energy from a ground state and a core-hole run, with its SCF unconverged (10 atoms, 6×6×6 k-mesh, spin-polarised): 59 min on 16 vCPUs (AMD EPYC).", "Together these used 35 vCPU-hours.", "Its runs, timed or not, include those on its reference."]}}